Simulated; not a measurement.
{"formula": "TaAl", "space_group": "P2_1/m", "property": "orbital make-up of the electronic states", "method": {"name": "r²SCAN, with Löwdin's projections of the states", "program": "our DFT code", "known_error": "In our tests on 61 crystals, our DFT code and VASP agreed within 0.05 eV on a centre and 1 point on a share nine times in ten, but another choice of orbitals often changes a share by 10 to 60% of itself, and typically moves a centre by 0.1 eV, or by 0.3 for an early metal's d and 0.7 for a metal's p."}, "notes": ["Our DFT code projects the states on free atoms' orbitals, made orthogonal by Löwdin's method, and our own script averages over energy, so counts and shares are approximate.", "A shell's centre is the mean energy of the middle 80% of its filled states, over all its element's atoms, and its marks are the means around their 10% and 90% points. Its count includes its share of the bonds, so a formally empty shell has one too.", "Energies are from the Fermi level, and states are counted down to −17 eV. A shell may have gaps between its marks, so its centre is a mean and needn't be a level. Weight in a distant band can pull a mark far out, and the centre too.", "Densities of states are of both spins, and are converged to about 5%, except beside narrow peaks and in dips. Those at the Fermi level are averaged over about 0.1 eV, so beside a steep edge they take in its tail.", "The rest of the states lies in shells that aren't named, such as most elements' outer s, or in no orbital, as between the atoms. Most metals' empty p shells aren't projected on, so their neighbours' counts and shares take in part of that weight.", "These states are calculated without spin–orbit coupling, which would split Ta 5d."], "values": {"filled_shells": {"Ta 5d": {"electrons_per_atom": 4.2, "centre_eV": -2.13, "lower_mark_eV": -5.0, "upper_mark_eV": -0.6}, "Al 3p": {"electrons_per_atom": 2.2, "centre_eV": -3.65, "lower_mark_eV": -7.4, "upper_mark_eV": -1.1}}, "states_at_the_fermi_level_per_eV_per_atom": 0.46, "mean_states_per_eV_per_atom_in_ranges_from_the_fermi_level": {"−1.5 to 0 eV": 0.71, "−0.3 to 0 eV": 0.44, "0 to 0.3 eV": 0.4, "0 to 1.5 eV": 0.43}, "shares_at_the_fermi_level_percent": {"Ta 5d": 73, "Al 3p": 18, "the rest": 10}, "states_at_the_fermi_level_per_eV_per_atom_of_its_element": {"Ta 5d": 0.67, "Al 3p": 0.16}}, "structure": {"cell": {"a": 2.885, "b": 4.503, "c": 5.146, "beta": 97.8}, "sites": [["Ta", "2e", 0.0923, 0.25, 0.3473], ["Al", "2e", 0.4935, 0.25, 0.8521]], "relaxed_in": "r²SCAN", "starting_structure": "a calculated one from the Alexandria database"}, "ground_state": {"method": "r²SCAN", "program": "our DFT code", "energy_above_hull_meV_per_atom": 53, "magnetic_order": "none"}, "notes_on_the_results": {"notes": ["Within 1.5 eV of the Fermi level the density of states, per eV and atom and averaged over about 0.1 eV, is highest (1.16) at −1.00 eV. It stays above half of that from −2.43 to −0.58 eV, which reaches beyond those 1.5 eV. Within 1.5 eV of the Fermi level it is lowest (0.34) at +0.35 eV."]}, "run_times": {"this_property": ["Our DFT code, r²SCAN single point with density of states (4 atoms, 672 k-points, 4,485-point k-mesh for the density of states): 16 s on 16 vCPUs (Intel Xeon)."]}}